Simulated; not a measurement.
{"formula": "YPS4", "space_group": "C2/m", "property": "effective masses", "method": {"name": "r²SCAN+rVV10 without spin–orbit coupling or phonons, as the bare bands' conductivity masses, averaged over each edge's carriers at 300 K", "program": "The DFT code and BoltzTraP2 26.3.1", "known_error": "In our tests against HSE06 with spin–orbit coupling, r²SCAN's mean masses were 8% off for the electrons of 12 semiconductors and 13% off for the holes of nine, which were mostly too light."}, "notes": ["The layers lie in the ab plane.", "A carrier's mass is the harmonic mean over directions.", "The distance to the next band is the least at one k-point, among the states within 0.1 eV of the edge.", "Coordinates of k are in the reciprocal axes of the conventional cell.", "The remaining notes are on the crystal's structure and ground state.", "The gap in r²SCAN+rVV10 is typically 20 to 30% too narrow, by our tests."], "caution": "The crystal's structure or ground state is in some doubt; see the notes after the results.", "values": {"electron_mass_mₑ": 1.1, "electron_masses_by_direction_mₑ": {"at 3° from a": 0.73, "along b": 0.87, "at 3° from the normal to the ab plane": 5.0}, "electron_mass_within_layers_mₑ": 0.8, "electron_density_of_states_mass_mₑ": 1.5, "effective_density_of_conduction_states_at_300_K_per_cm3": 4.4e+19, "conduction_bottom_at": "zone-boundary point k = (0, 0, 0.5)", "distance_to_the_next_conduction_band_eV": 0.24, "hole_mass_mₑ": 2.0, "hole_masses_by_direction_mₑ": {"at 2° from [101]": 1.0, "along b": 2.8, "at 24° from c": 6.2}, "hole_mass_within_layers_mₑ": 1.7, "hole_density_of_states_mass_mₑ": 3.3, "effective_density_of_valence_states_at_300_K_per_cm3": 1.5e+20, "valence_top_at": "near k = (0.2, 0, −0.29)", "distance_to_the_next_valence_band_eV": 0.31}, "structure": {"cell": {"a": 11.349, "b": 8.407, "c": 6.253, "beta": 93.81}, "sites": [["Y", "4g", 0, 0.2449, 0], ["P", "4i", 0.1985, 0, 0.8123], ["S", "4i", 0.1537, 0, 0.1283], ["S", "4i", 0.3833, 0, 0.7935], ["S", "8j", 0.1357, 0.2001, 0.6688]], "relaxed_in": "r²SCAN+rVV10", "starting_structure": "a calculated one from the Open Quantum Materials Database"}, "ground_state": {"method": "r²SCAN+rVV10", "program": "dft", "energy_above_hull_meV_per_atom": 85, "magnetic_order": "none"}, "notes_on_the_results": {"notes": ["The remaining notes are on the crystal's structure and ground state.", "The crystal lies 85 meV per atom above another structure of this formula, a measured one (COD 1536859) in space group I4_1/acd."]}, "run_times": {"this_property": ["r²SCAN+rVV10 single point with band energies, 5 runs (12 atoms, 30 k-points): from 8 s (bands at 55 k-points) to 15 s (bands at 260 k-points) on 16 vCPUs (AMD EPYC), summing to 58 s.", "r²SCAN+rVV10 single point with band energies, 2 runs (12 atoms, 30 k-points): 7 s (bands at 1 k-point) and 9 s (bands at 12 k-points) on 4 vCPUs (AMD EPYC).", "BoltzTraP2, band interpolation and Boltzmann transport (12 atoms, 4 bands, 568 irreducible k-points): 21 s on 4 vCPUs (AMD EPYC).", "Together these used 18 vCPU-minutes."]}}